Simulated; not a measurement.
{"title": "Selective deposition: a molecule's loss from a full layer of tBuCOOH [pivalic acid] on amorphous Al₂O₃ with 7.2 OH per nm², by H₂ [hydrogen]", "notation": "A star marks what is bound to the surface. Where an atom or a bond is called the face's, it may be the layer's.", "scope": "Only a few sorts of loss were searched, and “the by-product” is whatever leaves the layer. No other isomer of what leaves was searched.", "series": [{"series": "Selective deposition: a molecule's loss from a layer of tBuCOOH [pivalic acid] on each surface, by H₂ [hydrogen]", "what_changes": "the surface"}, {"series": "Selective deposition: a molecule's loss from a layer of each inhibitor on amorphous Al₂O₃ with 7.2 OH per nm², by H₂ [hydrogen]", "what_changes": "the inhibitor"}, {"series": "Selective deposition: a molecule's loss from a layer of tBuCOOH [pivalic acid] on amorphous Al₂O₃ with 7.2 OH per nm², by each co-reactant", "what_changes": "the co-reactant"}], "method": {"slab": "The slab was cut from a glass that the learned potential PET-MAD-S 1.6 quenched from the melt, and that r²SCAN+rVV10 relaxed to zero stress. Its lower part is held, and carries three split water molecules. That potential placed the water, and annealed the slab, and r²SCAN+rVV10 then chose among several forms. It carries a layer of C₅H₉O₂ from tBuCOOH, held by O–Al bonds, in place of some of the face's OH (tBuCOOH + OH* → C₅H₉O₂* + H₂O), with 4 in the cell, or 3.6 per nm². Learned potentials proposed that packing, and it's full by our own criterion. For each sort of loss up to three molecules were tried, from the half that the potential finds better held (or the nearest pairs, for a disulfide), and the easiest is given. A weaker one may go sooner, and the last ones later. For this record DFT relaxed all but the 52 held atoms of the slab's 167 (Al₃₆C₂₀H₄₆O₆₅), in a periodic cell of 10.36 by 10.70 Å at 90° (1.11 nm²) that is 30 Å high.", "dft": "Plane-wave PAW DFT, with a cutoff of 540 eV (around which the plane waves fade out), the Γ point alone, Gaussian smearing of 0.01 eV and a dipole correction. Each gas is one molecule in a box, at the same cutoff. Structures were converged on r²SCAN+rVV10's own forces, to 0.03 eV/Å unless a doubt says otherwise, by our optimiser, in which a learned potential only chooses the next point. Each energy is then a single point with a search for lower electronic states, magnetic ones included. The values in HSE06-D3(BJ), optB88-vdW, rev-vdW-DF2 and ωB97M-V are such single points on r²SCAN+rVV10's structures, and not those methods' own minima or saddles.", "search_for_poses": "The bound state is the lowest unreacted one that the searches for reactions met, so only places near the reacting sites were tried.", "search_for_reactions": "The sorts of reaction were chosen by rule, from the molecule's groups and the face's sites. Each was searched with the potential PET-MAD (PET-MAD-S 1.6, learned from r²SCAN without spin), with D3(BJ) added, from many docked starts at a few sites of each kind, by climbing from half-made bonds and by driving them. DFT followed the likeliest paths of the likeliest sorts, going by their tops and by how firmly their products are held. A product is its own path's, and a lower one may lie at another site. A saddle has a negative curvature in DFT, and was followed down on both sides. No barrier was searched for between the gas, the bound state and a path's own start. A lower path, or another reaction altogether, may exist.", "warnings": "The optimiser's points go through the program's interface for dynamics, which can warn of a trajectory's energy whenever the search jumps to an unrelated structure. A real change of electronic state at a given structure shows against its single point, and is then listed as a doubt.", "states": "All of these are r²SCAN+rVV10's, unless a key names another method. An atom's number is its place in the cell, and a bonded neighbour is any atom within about 1.3 times the sum of the covalent radii, which at a saddle can be a mere contact. Energies count from the surface before the step, with any arriving gas far away. An imaginary wavenumber is from DFT's curvature along a direction that the optimiser's model gave, so its size is a lower limit. A slab's gap and edges are those of the whole thin slab at its k-points, surface states and underside included, so they aren't the material's own. Where a molecule has no bound empty level, its LUMO is a state of its box. The dipole is the whole cell's, and is positive where its positive end is on top. Lists of vibrations hold the other atoms still, and so can give a smaller imaginary one. Positions are those of the molecule and the atoms that hold it, with the vacuum along +z."}, "known_errors": ["This method's transition states missed our check against measurements: r²SCAN+rVV10 put 18 of 19, mostly of small molecules on silicon and metals, lower against the gas than experiments do, and was off by 0.38 eV on average (76% of their mean size, or 3.7 decades in a rate at 250 °C), and rev-vdW-DF2 by 0.30 eV (59%). A second check judged r²SCAN+rVV10's mean errors by pass marks that we fixed beforehand. Its measurements are mostly of small molecules, and its desorptions mostly of weakly bound ones, near 200 K. The 55 free-energy barriers to desorption from metals were 22% off, mostly too high, which passes, but is no better than guessing one value for all (rev-vdW-DF2 was 30% off, mostly too low, and misses). Without Au and Ag r²SCAN+rVV10's error is 32%, which would miss. The 31 on bare oxides and graphite were 18% off, which passes (rev-vdW-DF2 was 29% off, and misses). The 20 prefactors of desorption were 1.5 decades off, mostly too high, which only just passes, but is no better than guessing one value for all. The 16 free-energy barriers to a first reaction on metals were 26% off, mostly too low, which misses (rev-vdW-DF2 was 26% off, mostly too low, and misses). The 14 free-energy barriers to a layer's decomposition on metals were 51% off, mostly too high, which misses, and is no better than guessing one value for all (rev-vdW-DF2 was 50% off, and misses). The worst was four times too high, in a perfect layer that left its fragments no free site, and 3 more layers gave no value. The 10 chances that a precursor reacts at a collision were 4.2 decades off, too high in 8, which misses, and is no better than guessing one value for all (rev-vdW-DF2 was 4.0 decades off, too high in 8, and misses). About half of those references are our estimates from the dose that saturates a face, whereas the calculation is for its best site. The 12 chances that H₂ or CH₄ reacts at a collision with a metal were 1.6 decades off, too high in 12, which passes (rev-vdW-DF2 was 1.0 decades off, too high in 10, and passes). The 43 full layers' densities were 27% off, which misses. On metals the outcome was right for 42 of 43 molecules that react on heating, and 18 of 27 that leave whole, which misses. Another 5 of its slowest cases hadn't ended. No rate was checked for a precursor of Mo, Ru or Hf, on a native oxide, or for any precursor on a layer.", "Outside the rates, energies are electronic ones, extrapolated to no smearing, with no zero-point, thermal or entropy terms and no spin–orbit coupling. They hold for this slab and coverage, and the slab's size wasn't varied for this case.", "The layer is one small, perfect patch, and its neighbours' rearranging adds noise to every energy. A molecule beside a gap, a step or an earlier loss may go much sooner. One that has made further bonds to the face or to its neighbours, which this layer leaves out, may go much later.", "These are calculated steps on ideal slabs, and no forecast of whether or where a film grows, even where the methods agree. A rule that we built on such steps called 22 of 50 published cases of selective deposition rightly (44%), where always saying “no selectivity” gets 25.", "The Al₂O₃ slab isn't in its lowest form. The values here count from the slab as it was prepared, unless they say otherwise."], "doubts": ["This is one patch of 1.1 nm² of one glass, whose sites differ from each other and from other patches'.", "Some of these results are doubtful; see the notes after them."], "binding": {"value": {"quantity": "adsorption energy, which is negative where it binds. With its sign turned it's the barrier to desorption, if none lies in the way of adsorption", "eV": {"r²SCAN+rVV10": -0.04, "HSE06-D3(BJ)": -0.06, "optB88-vdW": -0.07, "rev-vdW-DF2": -0.05, "ωB97M-V": -0.05}, "agreement": "The slab's 5 methods with dispersion agree on the sign, and span 0.03 eV, about a value near zero."}, "held_by": "no bond or hydrogen bond, going by distances", "shortest_distances_Å": {"its H to the face's C": 2.97}, "states": {"the surface alone": {"bonded_neighbours_Å": {"C104": "H111 1.09, H112 1.09, H113 1.09, C105 1.52", "H112": "C104 1.09"}, "bader_charges_e": {"C104": 0.04, "H112": 0.0}, "gap_eV": {"r²SCAN+rVV10": 4.66, "HSE06-D3(BJ)": 5.72}, "band_edges_from_the_vacuum_eV": {"r²SCAN+rVV10": {"highest_filled": -5.98, "lowest_empty": -1.32}, "HSE06-D3(BJ)": {"highest_filled": -6.78, "lowest_empty": -1.06}}, "dipole_e_Å": 0.24}, "the free molecule": {"bonded_neighbours_Å": {"H168": "H169 0.74"}, "bader_charges_e": {"H168": 0.0}, "homo_lumo_gap_eV": {"r²SCAN+rVV10": 10.91, "HSE06-D3(BJ)": 11.49}}, "the bound molecule": {"bonded_neighbours_Å": {"C104": "H112 1.09, H113 1.09, H111 1.09, C105 1.52", "H112": "C104 1.09", "H168": "H169 0.74"}, "bader_charges_e": {"C104": 0.04, "H112": -0.01, "H168": 0.01, "sum over the atoms from the gas": 0.0}, "gap_eV": {"r²SCAN+rVV10": 4.66, "HSE06-D3(BJ)": 5.72}, "dipole_e_Å": 0.23}}, "vibrations": {"method": "r²SCAN+rVV10, harmonic, with imaginary wavenumbers written as negative", "moving_atoms": "H2", "zero_point_energy_less_the_reactants_eV": 0.03, "wavenumbers_per_cm": [4403, 171, 125, 109, 96, 81]}}, "reactions": [{"sort": "the group's replacement by the co-reactant", "equation": "C₅H₉O₂* + H₂ → tBuCOOH + H*", "reacting_bonds": {"where_the_path's_search_began": "at an Al atom bonded to five O, for the first molecule that was tried", "bonds_to_form": ["H169–O126", "H168–Al72"], "bonds_to_break": ["H168–H169"], "bonds_free_to_break_or_stay": ["O125–Al72"]}, "outcome": "One saddle was found on the path.", "doubts": ["Some of these results are doubtful; see the notes after them."], "values": [{"quantity": "barrier, from the bound molecule to the highest saddle", "eV": {"HSE06-D3(BJ)": 1.21, "optB88-vdW": 1.38, "rev-vdW-DF2": 1.34, "ωB97M-V": 1.23}}, {"quantity": "energy of the highest saddle, from the reactants apart", "eV": {"HSE06-D3(BJ)": 1.16, "optB88-vdW": 1.31, "rev-vdW-DF2": 1.29}}, {"quantity": "reaction energy with all the products on the surface, from the reactants apart", "eV": {"HSE06-D3(BJ)": 0.77, "optB88-vdW": 0.99, "rev-vdW-DF2": 0.96, "ωB97M-V": 0.71}}, {"quantity": "reaction energy with the by-product in the gas, from the reactants apart", "eV": {"HSE06-D3(BJ)": 2.0, "optB88-vdW": 2.39, "rev-vdW-DF2": 2.03, "ωB97M-V": 2.17}}, {"quantity": "desorption energy of the by-product, which includes the surface's relaxation afterwards, with no barrier searched for", "eV": {"r²SCAN+rVV10": 1.34, "HSE06-D3(BJ)": 1.23, "optB88-vdW": 1.4, "rev-vdW-DF2": 1.07, "ωB97M-V": 1.46}, "agreement": "The slab's 5 methods with dispersion agree on the sign, and span 0.39 eV, or 29% of r²SCAN+rVV10's value."}], "states": [{"state": "the path's start", "is": "a minimum", "energy_eV": 1.04, "lengths_Å": {"H169–O126": 2.34, "H168–Al72": 2.19, "H168–H169": 0.76, "O125–Al72": 1.84}, "other_bonds_since_the_reactants": "O73–Al82 parted"}, {"state": "the saddle", "is": "a saddle", "lengths_Å": {"H169–O126": 1.29, "H168–Al72": 1.81, "H168–H169": 0.94, "O125–Al72": 1.93}, "angles_deg": {"H168–H169–O126": 172, "H169–H168–Al72": 103, "O125–Al72–H168": 90}, "imaginary_wavenumber_per_cm": 411, "bonded_neighbours_Å": {"Al72": "H168 1.81, O81 1.87, O57 1.89, O125 1.93, O75 1.96, O84 1.97", "O125": "C124 1.27, Al72 1.93", "O126": "C124 1.26", "H168": "H169 0.94, Al72 1.81", "H169": "H168 0.94"}, "bader_charges_e": {"Al72": 2.59, "O125": -1.36, "O126": -1.19, "H168": -0.56, "H169": 0.43}, "gap_eV": {"r²SCAN+rVV10": 4.56, "HSE06-D3(BJ)": 5.65}, "dipole_e_Å": 0.48, "other_bonds_since_the_reactants": "O73–Al82 parted"}, {"state": "the path's end", "is": "a minimum", "lengths_Å": {"H169–O126": 1.0, "H168–Al72": 1.74, "H168–H169": 2.41, "O125–Al72": 2.0}, "bonded_neighbours_Å": {"Al72": "H168 1.74, O57 1.86, O75 1.93, O84 1.94, O81 1.95, O125 2.00", "O125": "C124 1.24, Al72 2.00", "O126": "H169 1.00, C124 1.30", "H168": "Al72 1.74, Al65 1.88", "H169": "O126 1.00"}, "bader_charges_e": {"Al72": 2.58, "O125": -1.34, "O126": -1.21, "H168": -0.79, "H169": 0.65}, "gap_eV": {"r²SCAN+rVV10": 4.36, "HSE06-D3(BJ)": 5.47}, "dipole_e_Å": 0.55, "other_bonds_since_the_reactants": "Al65–H168 formed"}, {"state": "the surface after the step", "is": "a minimum", "lengths_Å": {"H168–Al72": 1.73}, "bonded_neighbours_Å": {"Al72": "H168 1.73, O57 1.79, O84 1.85, O75 1.88, O81 1.94", "H168": "Al72 1.73, Al65 1.86"}, "bader_charges_e": {"Al72": 2.56, "H168": -0.79}, "gap_eV": {"r²SCAN+rVV10": 4.51, "HSE06-D3(BJ)": 5.45}, "band_edges_from_the_vacuum_eV": {"r²SCAN+rVV10": {"highest_filled": -5.66}, "HSE06-D3(BJ)": {"highest_filled": -6.35, "lowest_empty": -0.91}}, "dipole_e_Å": 0.32, "other_bonds_since_the_reactants": "Al65–H168 formed"}, {"state": "the leaving gas", "is": "a molecule of C₅H₁₀O₂", "lengths_Å": {"H169–O126": 0.97}, "bonded_neighbours_Å": {"O125": "C124 1.20", "O126": "H169 0.97, C124 1.36", "H169": "O126 0.97"}, "bader_charges_e": {"O125": -1.23, "O126": -1.15, "H169": 0.59}, "homo_lumo_gap_eV": {"r²SCAN+rVV10": 5.91, "HSE06-D3(BJ)": 7.01}}], "vibrations_at_its_top": {"method": "r²SCAN+rVV10, harmonic, with imaginary wavenumbers written as negative", "moving_atoms": "C5H11AlO2", "zero_point_energy_less_the_reactants_eV": 0.18, "wavenumbers_per_cm": [3157, 3142, 3135, 3106, 3093, 3089, 3029, 3024, 3023, 1955, 1637, 1557, 1519, 1493, 1491, 1480, 1476, 1466, 1449, 1398, 1384, 1377, 1374, 1257, 1248, 1213, 1180, 1046, 1045, 981, 965, 958, 948, 899, 812, 798, 652, 569, 565, 448, 399, 392, 376, 365, 324, 309, 293, 271, 226, 208, 170, 136, 127, 97, 80, 78, -322]}, "positions_Å": {"the saddle": "O57 2.76 8.53 13.08; Al72 2.91 8.33 14.95; O75 3.49 6.46 14.91; O81 1.07 8.11 15.25; O84 3.41 10.22 15.04; C120 4.13 5.84 18.37; C121 4.25 7.32 18.79; C122 5.58 7.51 19.52; C123 3.09 7.72 19.69; C124 4.22 8.05 17.45; O125 3.10 8.19 16.87; O126 5.31 8.36 16.91; H127 5.00 5.53 17.80; H128 3.24 5.68 17.77; H129 4.07 5.22 19.27; H130 5.70 8.53 19.88; H131 5.61 6.84 20.39; H132 6.41 7.26 18.87; H133 2.15 7.72 19.14; H134 3.01 7.03 20.53; H135 3.24 8.73 20.09; H168 4.70 8.43 14.77; H169 5.00 8.46 15.66", "the surface after the step": "O57 2.77 8.55 12.85; Al65 5.19 6.35 14.34; Al72 3.16 8.29 14.58; O75 3.50 6.49 15.00; O81 1.34 8.10 15.20; O84 3.65 10.03 15.02; H168 4.84 8.17 14.17"}, "notes_on_the_results": {"doubts": ["The path's start lies 1.08 eV above the adsorbed complex. No path up to it was converged, so a higher saddle may lie there."]}}], "rates": {"about": "Rates are by transition-state theory, from each named method's energies on r²SCAN+rVV10's structures, with a value for each temperature. The spread is the range of the methods' logarithms. rev-vdW-DF2 and optB88-vdW are close kin, so their agreement shows little. Gases are ideal, with their translation, rigid rotation, symmetry number and spin. Calculated vibrations are r²SCAN+rVV10's harmonic ones, of the whole molecule and of the surface's light atoms that it engages. A small imaginary one counts as real, and any under 50 cm⁻¹ is raised to that. Every site is taken to cover 0.2 nm², to match the calculated one, to ignore its neighbours and to trap each molecule that strikes it while it's empty. Desorption follows from that by detailed balance. “At once” marks a constant over kT/h, about 10¹³ s⁻¹, where this theory fails and no spread is given. A reaction's rate is how fast an unreacted site is converted for good, if that were its only reaction. A layer's group that leaves as a molecule counts as lost only once it's in the gas. The rate includes the wait for a molecule, so it can't exceed the collisions, and methods that all reach that limit may still differ on the barrier. Tunnelling, other conformers and a weakly bound molecule's free gliding are left out, so the spread isn't the whole error. These are single steps on an ideal face, and not rates of growth.", "celsius": [150, 250, 350, 450], "gas_pressure_Pa": 10, "log10_collisions_with_a_site_per_second": [5.3, 5.2, 5.2, 5.1], "the_whole_molecule": {"vibrations": "calculated", "entropy_of_adsorption_J_per_mol_K_at_250_C_and_1_bar": -56, "desorption": {"log10_prefactor_per_second_at_250_C": 11.9, "log10_rate_constant_per_second": {"r²SCAN+rVV10": [12.6, 12.5, 12.4, 12.3], "rev-vdW-DF2": [12.4, 12.3, 12.3, 12.2], "optB88-vdW": [12.2, 12.1, 12.1, 12.0], "HSE06-D3(BJ)": [12.3, 12.3, 12.2, 12.1], "ωB97M-V": [12.4, 12.3, 12.2, 12.2], "spread": [0.4, 0.4, 0.3, 0.3]}}, "log10_share_of_sites_taken_if_it_did_not_react": {"r²SCAN+rVV10": [-7.3, -7.2, -7.2, -7.1], "rev-vdW-DF2": [-7.2, -7.1, -7.1, -7.0], "optB88-vdW": [-6.9, -6.9, -6.9, -6.9], "HSE06-D3(BJ)": [-7.1, -7.0, -7.0, -7.0], "ωB97M-V": [-7.1, -7.1, -7.1, -7.0], "spread": [0.4, 0.3, 0.3, 0.2]}}, "reactions": [{"equation": "C₅H₉O₂* + H₂ → tBuCOOH + H*", "vibrations": "calculated", "over_its_transition_state_from_the_bound_molecule": {"log10_prefactor_per_second_at_250_C": 9.0, "arrhenius_activation_energy_eV_at_250_C": {"r²SCAN+rVV10": 1.19, "rev-vdW-DF2": 1.35, "optB88-vdW": 1.4, "HSE06-D3(BJ)": 1.23, "ωB97M-V": 1.25}, "log10_rate_constant_per_second": {"rev-vdW-DF2": [-7.1, -4.0, -1.9, -0.4], "optB88-vdW": [-7.6, -4.4, -2.3], "HSE06-D3(BJ)": [-5.6, -2.8, -0.9, 0.4], "ωB97M-V": [-5.9, -3.0, -1.1, 0.3]}}, "log10_reverse_rate_constant_per_second": {"r²SCAN+rVV10": [10.2, 10.8, 11.2, 11.5], "rev-vdW-DF2": [10.2, 10.8, 11.1, 11.4], "optB88-vdW": [10.2, 10.8, 11.2, 11.4], "HSE06-D3(BJ)": [9.4, 10.1, 10.6, 10.9], "ωB97M-V": [8.5, 9.4, 10.0, 10.4], "spread": [1.7, 1.4, 1.2, 1.1]}, "desorption_of_its_by_product": {"log10_prefactor_per_second_at_250_C": 19.3, "arrhenius_activation_energy_eV_at_250_C": {"r²SCAN+rVV10": 1.24, "rev-vdW-DF2": 0.97, "optB88-vdW": 1.3, "HSE06-D3(BJ)": 1.13, "ωB97M-V": 1.36}, "log10_rate_constant_per_second": {"r²SCAN+rVV10": [4.5, 7.3, 9.2, 10.6], "rev-vdW-DF2": [7.7, 9.9, 11.4], "optB88-vdW": [3.7, 6.7, 8.7, 10.1], "HSE06-D3(BJ)": [5.8, 8.4, 10.1, 11.3], "ωB97M-V": [3.1, 6.2, 8.3]}}, "log10_chance_that_a_colliding_molecule_reacts_before_it_leaves": {"rev-vdW-DF2": [-22.0, -17.2, -14.4, -12.6], "optB88-vdW": [-26.3, -20.6, -16.8, -14.1], "HSE06-D3(BJ)": [-21.6, -16.8, -13.7, -11.8], "ωB97M-V": [-23.7, -18.5, -15.0, -12.6]}, "log10_rate_per_site_per_second": {"rev-vdW-DF2": [-16.8, -12.0, -9.2, -7.5], "optB88-vdW": [-21.1, -15.4, -11.7, -9.0], "HSE06-D3(BJ)": [-16.3, -11.6, -8.6, -6.7], "ωB97M-V": [-13.3, -9.9, -7.5]}}]}, "notes_on_the_results": {"doubts": ["The layer is crowded, in that its weakest molecule gains 0.8 eV less than a lone one in r²SCAN+rVV10. Any one molecule's loss can relieve that, so a fast loss may only thin the layer."]}, "run_times": ["r²SCAN+rVV10 relaxation, with the learned potential PET-MAD choosing the steps, 5 runs (152 to 169 atoms): 49 to 302 s each on 16 vCPUs (AMD EPYC, Intel Xeon).", "r²SCAN+rVV10 single point, with a search for lower electronic states, 8 runs (152 to 169 atoms): 44 to 199 s each on 16 vCPUs (AMD EPYC, Intel Xeon).", "r²SCAN+rVV10 relaxation of a molecule in the DFT code, with the learned potential PET-MAD choosing the steps, 2 runs (2 to 17 atoms): 13 to 78 s each on 8 vCPUs (AMD EPYC, Intel Xeon).", "r²SCAN+rVV10 single point of a molecule in the DFT code, with a search for lower electronic states, 2 runs (2 to 17 atoms): 18 to 110 s each on 8 vCPUs (AMD EPYC, Intel Xeon).", "search for the step's paths with the learned potential PET-MAD and D3(BJ) (169 atoms): 5,492 s on 32 vCPUs (AMD EPYC).", "r²SCAN+rVV10 search for saddles and their ends in the DFT code, with the learned potential PET-MAD choosing the steps (169 atoms): 1,393 s on 16 vCPUs (Intel Xeon).", "anneals by molecular dynamics, and relaxations with a learned potential, and not DFT (152 atoms): 50 s on one shared H100.", "rev-vdW-DF2 single point of a molecule in the DFT code, with a search for lower electronic states, 2 runs (2 to 17 atoms): 10 to 66 s each on 8 vCPUs (AMD EPYC, Intel Xeon).", "optB88-vdW single point of a molecule in the DFT code, with a search for lower electronic states, 2 runs (2 to 17 atoms): 10 to 79 s each on 8 vCPUs (AMD EPYC, Intel Xeon).", "HSE06-D3(BJ) single point of a molecule in the DFT code, with a search for lower electronic states, 2 runs (2 to 17 atoms): 9 to 114 s each on 8 vCPUs (AMD EPYC, Intel Xeon).", "ωB97M-V single point of a molecule in the DFT code, with a search for lower electronic states, 2 runs (2 to 17 atoms): 25 to 351 s each on 8 vCPUs (AMD EPYC, Intel Xeon).", "rev-vdW-DF2 single point, with a search for lower electronic states (167 atoms): 50 s on 16 vCPUs (Intel Xeon).", "optB88-vdW single point, with a search for lower electronic states (167 atoms): 35 s on 16 vCPUs (AMD EPYC).", "HSE06-D3(BJ) single point, with a search for lower electronic states (167 atoms): 587 s on 16 vCPUs (Intel Xeon).", "ωB97M-V single point, with a search for lower electronic states (167 atoms): 654 s on 16 vCPUs (AMD EPYC).", "rev-vdW-DF2 single points on 4 structures in the DFT code, with a search for lower electronic states (169 atoms): 457 s on 16 vCPUs (Intel Xeon).", "optB88-vdW single points on 4 structures in the DFT code, with a search for lower electronic states (169 atoms): 519 s on 16 vCPUs (Intel Xeon).", "HSE06-D3(BJ) single points on 4 structures in the DFT code, with a search for lower electronic states (169 atoms): 633 s on 16 vCPUs (AMD EPYC).", "ωB97M-V single points on 4 structures in the DFT code, with a search for lower electronic states (169 atoms): 5,635 s on 16 vCPUs (Intel Xeon).", "r²SCAN+rVV10 force constants by finite differences in the DFT code, 12 runs (152 to 169 atoms): 56 to 1,916 s each on 16 vCPUs (AMD EPYC, Intel Xeon).", "r²SCAN+rVV10 force constants by finite differences in the DFT code, 2 runs (2 to 17 atoms): 25 to 482 s each on 8 vCPUs (AMD EPYC)."]}